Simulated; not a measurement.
{"formula": "BaAs2", "space_group": "Pc", "property": "electronic permittivity and Born charges", "method": {"name": "HSE06 perturbation theory, with the ions held, on the structure from r²SCAN+rVV10", "program": "dft", "known_error": "In our tests of HSE06 on 19 crystals without moments, the electronic permittivity was typically 2% from the measured one, and at worst 35% too low."}, "notes": ["The structure's stability wasn't tested in HSE06."], "caution": "Some of these results are doubtful; see the notes after them.", "values": {"electronic_permittivity": null, "refractive_index": null, "principal_refractive_indices": null, "birefringence": null, "reflectance_below_the_gap": null, "electronic_polarisability_Å3_per_formula_unit": null, "electronic_permittivity_tensor": null, "born_charges_e": null}, "structure": {"cell": {"a": 6.58, "b": 12.606, "c": 8.099, "beta": 127.96}, "sites": [["Ba", "2a", 0, 0.0771, 0], ["Ba", "2a", 0.2791, 0.2741, 0.5697], ["Ba", "2a", 0.5516, 0.4163, 0.2027], ["As", "2a", 0.1051, 0.4885, 0.2394], ["As", "2a", 0.4305, 0.0777, 0.9055], ["As", "2a", 0.5727, 0.1083, 0.4622], ["As", "2a", 0.7189, 0.155, 0.2526], ["As", "2a", 0.8529, 0.3439, 1.0026], ["As", "2a", 0.898, 0.3467, 0.7138]], "relaxed_in": "r²SCAN+rVV10", "starting_structure": "a measured one from the Crystallography Open Database"}, "ground_state": {"method": "r²SCAN+rVV10", "program": "dft", "energy_above_hull_meV_per_atom": 0, "magnetic_order": "none"}, "notes_on_the_results": {"notes": ["The numbers that follow are only as calculated, and are too unsure to count as results. The response to a field didn't converge with the k-points of our usual mesh, and no finer one was run.", "Electronic permittivity ε∞, with the ions held: 10.50 along b, and from 8.07 to 11.66 in the plane of a and c, with a mean of 10.08. Well below the gap and above the vibrations, the mean gives a refractive index of 3.175, and the birefringence is 0.573.", "Born charges in e, as means over directions, with their range over an element's sites: Ba +2.65 to +3.05, As −1.53 to −1.14.", "Where the gap without exact exchange is narrow or closed, as it is here, HSE06's electronic permittivity can be far off.", "The remaining notes are on the crystal's structure and ground state.", "At its size, the gap in r²SCAN+rVV10 is typically 20 to 40% too narrow, by our tests, and can be under half the real one."]}, "run_times": {"this_property": ["HSE06 single point (18 atoms, 18 k-points): 44 s on 16 vCPUs (AMD EPYC).", "HSE06 DFPT permittivity and Born charges with their ground state (18 atoms, 18 k-points): 35 min on 32 vCPUs (AMD EPYC).", "Together these used 19 vCPU-hours."]}}